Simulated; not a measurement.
{"formula": "Cs4CuAgAs2", "space_group": "C2/m", "property": "band gap under pressure", "method": {"name": "r²SCAN+rVV10, from cells of slightly less and more volume with the shape and atoms relaxed, at 0 K", "program": "dft", "known_error": "In our tests of r²SCAN on nine mostly stiff crystals without moments, the gap's dE/d ln V was on average 1.0 eV from the measured one and its dE/dP 7 meV per GPa, though a soft crystal's error per GPa can be many times that."}, "notes": ["The remaining notes are on the crystal's structure and ground state.", "The gap in r²SCAN+rVV10 is typically 20 to 30% too narrow, by our tests."], "structure": {"cell": {"a": 7.855, "b": 11.091, "c": 6.358, "beta": 91.26}, "sites": [["Cs", "8j", 0.1497, 0.3306, 0.251], ["Cu", "2a", 0, 0, 0], ["Ag", "2c", 0, 0, 0.5], ["As", "4i", 0.2325, 0, 0.2322]], "relaxed_in": "r²SCAN+rVV10", "starting_structure": "a calculated one from the Open Quantum Materials Database"}, "values": {"gap_slope_with_pressure_meV_per_GPa": -72.2, "gap_slope_with_log_volume_eV": 1.46, "least_direct_gap_slope_with_log_volume_eV": 1.1, "hydrostatic_bulk_modulus_GPa": 20.3}, "ground_state": {"method": "r²SCAN+rVV10", "program": "dft", "energy_above_hull_meV_per_atom": 2, "band_gap_eV": 1.13, "magnetic_order": "none"}, "notes_on_the_results": {"notes": ["With 2% less and more volume (steps of 0.02 in ln V), and the shape and atoms relaxed, the pressure changes by +0.43 and −0.38 GPa, which is a bulk modulus of 20.3 GPa. Each 1% of volume changes a by 0.22%, b by 0.32% and c by 0.46%, and the angles too.", "The r²SCAN+rVV10 gap changes by −30 meV when squeezed and by +29 meV when stretched, so dE/d ln V is 1.46 eV and dE/dP is −72.2 meV per GPa.", "The least direct gap changes by −23 meV when squeezed and by +21 meV when stretched, so its dE/d ln V is 1.10 eV and its dE/dP is −54.3 meV per GPa."]}, "run_times": {"this_property": ["r²SCAN+rVV10 relaxation in a fixed cell, 7 runs (8 atoms, 144 k-points): from 9 s (1 step) to 31 s (4 steps) on 16 vCPUs (Intel Xeon), summing to 2.0 min.", "r²SCAN+rVV10 single point with band energies, 3 runs (8 atoms, 36 k-points, bands at 52 k-points): 21 to 32 s each on 4 vCPUs (Intel Xeon), summing to 83 s.", "Together these used 38 vCPU-minutes."]}}